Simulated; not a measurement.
{"property": "migration barrier of a dopant or an impurity", "host": "Rh", "host_structure": "fcc", "guest": "C", "defect": "interstitial C", "definition": "The highest point of the lowest path that was found on which the guest can travel without end in at least one direction, counted from the defect's lowest form (a form is a relaxed local minimum). As for diffusion in equilibrium, the path needn't pass through that form, though a guest that starts there has to get out of it first. The guest may take a host atom's site while that atom stays beside it (within 3.3 Å for the lowest form, unless the path has a lower one, and about 4.7 Å on the way). It leaves out the energy to form the defect, and any trapping at others.", "method": "Plane-wave PAW DFT in our DFT code, on the host's r²SCAN lattice, with the supercell fixed and all atoms free. Forms were relaxed from many starts and joined by climbing-image elastic bands, in r²SCAN at 420 eV, in 108 sites with 2×2×2 k-points. In all it took 12 relaxations and 8 bands in r²SCAN. r²SCAN's barrier is from single points on the deciding structures, at 520 eV with 4×4×4 k-points. It has no spin polarisation. There is no zero-point, thermal, spin–orbit or added dispersion term.", "known_errors": "r²SCAN missed 13 measured barriers of H, C, N and O in elemental metals by 0.18 eV on average (at worst 0.60 too high). No compound was checked. The search can miss a lower form or path. A second one, with other random starts and twice the effort, moved 3 of 97 barriers by over 0.1 eV. VASP, on the same structures, came within 0.02 eV of 18 r²SCAN barriers of closed-shell defects in hosts with a gap, on average, and 0.11 at worst.", "migration_barrier_eV": {"r2SCAN": 1.64}, "r2SCAN_barrier_is_for_travel": "in all three dimensions", "directions": {"about": "These are r²SCAN's as relaxed, and those by extent count from form A. Directions and planes are in the conventional cell, and stand for their equivalents, which together may span more dimensions than one path does. All but the lowest had a lighter search, and so are upper bounds.", "r2SCAN_barriers_by_extent_of_travel_eV": {"in all three dimensions": 1.61}}, "path": {"about": "Structures and energies here are r²SCAN's as relaxed, before the final single points, and energies count from form A. A letter stands for all of a form's copies by symmetry, and a hop may be taken either way. Up to five of the lowest forms are listed, with those on the path. Other atoms than those named may lie well off their sites.", "forms": {"A": {"r2SCAN_energy_eV": 0.0, "is": "C between the sites. Nearest to the guest are 6 Rh at 2.00 Å."}, "B": {"r2SCAN_energy_eV": 1.26, "is": "C between the sites. Nearest to the guest are 4 Rh at 1.86 Å."}}, "hops": [{"hop": 1, "between": ["A", "B"], "largest_moves": "C by 1.6 Å", "r2SCAN_energies_along_it_eV": [0.0, 0.76, 1.61, 1.39, 1.26], "is_the_highest": true}], "a_sequence_of_hops_that_repeats": [1, 1], "at_the_highest_saddle": "Nearest to the guest are 3 Rh at 1.82 Å and 1 Rh at 2.25 Å."}, "r2SCAN_as_relaxed_by_sites_in_the_supercell_eV": {"108": 1.61}, "structures": {"about": "The cells are the host's r²SCAN ones. The atoms are those within 4.5 Å of the guest, in Å from it, as r²SCAN relaxed them. The saddle needn't lie beside the lowest form.", "space_group": "Fm-3m (225)", "conventional_cell_ang": [[3.8, 0.0, 0.0], [0.0, 3.8, 0.0], [0.0, 0.0, 3.8]], "supercell_ang": [[0.0, 0.0, 11.4], [11.4, 0.0, 0.0], [0.0, 11.4, 0.0]], "lowest_form": ["C 0.00 0.00 0.00", "Rh -2.00 0.00 0.00", "Rh 0.00 -2.00 0.00", "Rh 0.00 0.00 -2.00", "Rh 0.00 0.00 2.00", "Rh 2.00 0.00 0.00", "Rh 0.00 2.00 0.00", "Rh -1.93 -1.93 -1.93", "Rh -1.93 -1.93 1.93", "Rh -1.93 1.93 -1.93", "Rh 1.93 -1.93 -1.93", "Rh -1.93 1.93 1.93", "Rh 1.93 -1.93 1.93", "Rh 1.93 1.93 -1.93", "Rh 1.93 1.93 1.93", "Rh -3.81 -1.91 0.00", "Rh -1.91 -3.81 0.00", "Rh -3.81 0.00 -1.91", "Rh -3.81 0.00 1.91", "Rh 0.00 -3.81 1.91", "Rh 0.00 -3.81 -1.91", "Rh -3.81 1.91 0.00", "Rh 0.00 -1.91 3.81", "Rh 0.00 -1.91 -3.81", "Rh -1.91 0.00 -3.81", "Rh -1.91 0.00 3.81", "Rh 1.91 -3.81 0.00", "Rh -1.91 3.81 0.00", "Rh 1.91 0.00 -3.81", "Rh 0.00 1.91 -3.81", "Rh 3.81 -1.91 0.00", "Rh 0.00 3.81 -1.91", "Rh 0.00 3.81 1.91", "Rh 0.00 1.91 3.81", "Rh 1.91 0.00 3.81", "Rh 3.81 0.00 1.91", "Rh 3.81 0.00 -1.91", "Rh 3.81 1.91 0.00", "Rh 1.91 3.81 0.00"], "highest_saddle": ["C 0.00 0.00 0.00", "Rh -1.54 0.69 0.69", "Rh 0.69 -1.54 0.69", "Rh 0.69 0.69 -1.54", "Rh -1.30 -1.30 -1.30", "Rh 0.58 0.58 2.49", "Rh 0.58 2.49 0.58", "Rh 2.50 0.58 0.58", "Rh -1.34 -1.34 2.50", "Rh -1.34 2.50 -1.34", "Rh 2.50 -1.34 -1.34", "Rh -3.25 -1.33 0.60", "Rh -1.33 -3.25 0.60", "Rh -3.25 0.60 -1.33", "Rh 0.60 -3.25 -1.33", "Rh -1.33 0.60 -3.25", "Rh 0.60 -1.33 -3.25", "Rh -1.35 2.52 2.51", "Rh 2.52 -1.35 2.51", "Rh 2.52 2.52 -1.35", "Rh -3.28 0.58 2.55", "Rh 0.58 -3.28 2.55", "Rh -3.28 2.55 0.58", "Rh 2.55 -3.28 0.58", "Rh 0.58 2.55 -3.28", "Rh 2.55 0.58 -3.28", "Rh 2.48 2.48 2.48"]}, "warnings_in_any_run_including_those_set_aside": {"cutoff_below_recommended": "The cutoff of 420 eV is below the recommended 500 eV.", "neb_end_point": "The last end point is at least 1.258 eV higher than another geometry on the same side of the energy maximum, so the barrier from this end point is underestimated."}, "run_times": ["a stretch of the search, which is many r²SCAN relaxations and elastic bands, in our DFT code, 2 runs (109 atoms): 1,963 to 6,409 s each on 16 vCPUs (AMD EPYC).", "r²SCAN single point, at the higher cutoff and on the finer mesh, in our DFT code, 2 runs (109 atoms): 405 to 408 s each on 16 vCPUs (AMD EPYC)."]}